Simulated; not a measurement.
{"formula": "NaMo6Cl13", "space_group": "P-1", "property": "refractive index and optical absorption", "method": {"name": "r²SCAN+U+rVV10 by independent particles, moved to HSE06's gap, without excitons, local fields, phonons or spin–orbit coupling", "program": "dft", "known_error": "In our tests on 54 crystals with direct gaps over 1.2 eV, it missed the refractive index measured below the gap by 3% on average, while Abbe numbers were about a quarter too high, and absorption near the edge was often only half the measured."}, "notes": ["The onsets share the error of HSE06's gap. We have no test on such crystals, and in our tests on other compounds of early transition metals HSE06 was usually wider than the measured gap, mostly an edge of absorption, by 0.4 to 1.0 eV.", "Coordinates of k are in the reciprocal axes of the conventional cell.", "The remaining notes are on the crystal's structure and ground state.", "A U works against bonds between atoms of Mo or W, and favours moments in their place. There are such bonds in this crystal, whose energy above the hull may therefore be much too high, unless the competing phases have them too.", "In our tests on five chlorides and bromides, the gap in r²SCAN with a U was up to 1.5 eV too narrow."], "caution": "The crystal's structure or ground state is in some doubt; see the notes after the results.", "values": {"refractive_index_at_long_wavelengths": 2.36, "electronic_permittivity": 5.59, "refractive_index_at_589_nm": 2.53, "refractive_index_at_589_nm_by_polarisation": {"at 29° from c": 2.51, "at 10° from b": 2.52, "at 48° from a": 2.55}, "birefringence_at_long_wavelengths": 0.033, "birefringence_at_589_nm": 0.044, "abbe_number": 10, "onset_of_direct_absorption_at_1_per_μm_eV": 3.62, "onset_above_band_gap_eV": 0.06, "onset_of_direct_absorption_at_10_per_μm_eV": 3.69, "direct_absorption_at_589_nm_per_μm": 0, "efficiency_of_an_ideal_solar_cell_0.5_μm_thick_by_direct_absorption_percent": 0.8}, "structure": {"cell": {"a": 8.853, "b": 8.976, "c": 13.871, "alpha": 96.46, "beta": 101.19, "gamma": 115.51}, "sites": [["Na", "2i", -0.007, 0.2386, 0.2761], ["Mo", "2i", 0.2935, 0.9913, 0.4361], ["Mo", "2i", 0.3081, 0.3789, 0.043], ["Mo", "2i", 0.3642, 0.5443, 0.9008], ["Mo", "2i", 0.3961, 0.7677, 0.4745], ["Mo", "2i", 0.4429, 0.0072, 0.6202], ["Mo", "2i", 0.4543, 0.3065, 0.913], ["Cl", "2i", 0.024, -0.0128, 0.3573], ["Cl", "2i", 0.0517, 0.2119, 0.0955], ["Cl", "2i", 0.1428, 0.2416, 0.8664], ["Cl", "2i", 0.1465, 0.7722, 0.5296], ["Cl", "2i", 0.1817, 0.5816, 0.7611], ["Cl", "2i", 0.2311, 0.616, 0.0306], ["Cl", "2i", 0.2614, 0.4626, 0.4348], ["Cl", "2i", 0.2561, 0.7631, 0.2978], ["Cl", "2i", 0.3444, 0.2158, 0.5759], ["Cl", "2i", 0.3765, 0.0316, 0.7916], ["Cl", "2i", 0.4036, 0.1542, 0.0525], ["Cl", "2i", 0.4576, 0.2072, 0.3465], ["Cl", "2i", 0.484, 0.5244, 0.218]], "relaxed_in": "r²SCAN+U+rVV10 (U = 2.7 eV on Mo)", "starting_structure": "a calculated one from the Materials Project"}, "ground_state": {"method": "r²SCAN+U+rVV10", "program": "dft", "energy_above_hull_meV_per_atom": 287, "magnetic_order": "none"}, "notes_on_the_results": {"notes": ["Every transition is moved up by 0.50 eV, which makes the least direct gap 3.58 eV, as in HSE06. That is also its band gap, to within 0.02 eV.", "The transition across r²SCAN+U+rVV10's least direct gap, at a point near k = (0.27, 0.4, −0.33), is forbidden or nearly so: its Kane energy 2|p|²/m is under 0.01 eV. The first transition at that point whose mean Kane energy is 1 eV or more lies 0.30 eV higher.", "The polarisations' onsets lie close together: their spread, from where one reaches 1 per μm to where all do, is 0.08 eV.", "Up to 11 eV, the mean ε₂, smoothed by 0.1 eV, has peaks of 13 at 4.2 eV, 5.6 at 5.5 eV, 5.3 at 7.5 eV and 3.6 at 9.2 eV.", "The remaining notes are on the crystal's structure and ground state.", "The lowest calculated mixture of competing phases rests on the fitted energy of Mo, with which that metal's compounds are usually off by 0.1 eV for each of its atoms, and seldom by over 0.3. Alloys and other metal-rich compounds of Mo are left out in r²SCAN+U+rVV10, and one of them might lower the mixture."]}, "run_times": {"this_property": ["HSE06 single point with band energies (40 atoms, 8 k-points, bands at 5 k-points): 61 s on 32 vCPUs (AMD EPYC).", "r²SCAN+U+rVV10 single point with independent-particle optics (40 atoms, 48 k-points, 418 bands, k·p interpolation between the k-points): 2.3 min on 16 vCPUs (AMD EPYC).", "r²SCAN+U+rVV10 single point with independent-particle optics (40 atoms, 48 k-points, 1 k-point for the optics, 138 empty bands): 2.5 min on 16 vCPUs (AMD EPYC).", "Together these used 1.8 vCPU-hours."]}}